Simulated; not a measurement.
{"formula": "BaAsS2", "space_group": "P2_1/c", "property": "orbital make-up of the electronic states", "method": {"name": "r²SCAN+rVV10, with Löwdin's projections of the states", "program": "our DFT code", "known_error": "In our tests on 61 crystals, our DFT code and VASP agreed within 0.05 eV on a centre and 1 point on a share nine times in ten, but another choice of orbitals often changes a share by 10 to 60% of itself, and typically moves a centre by 0.1 eV, or by 0.3 for an early metal's d and 0.7 for a metal's p."}, "notes": ["Our DFT code projects the states on free atoms' orbitals, made orthogonal by Löwdin's method, and our own script averages over energy, so counts and shares are approximate.", "A shell's centre is the mean energy of the middle 80% of its filled states, over all its element's atoms, and its marks are the means around their 10% and 90% points. Its count includes its share of the bonds, so a formally empty shell has one too.", "Energies are from the valence-band top, and states are counted down to −17 eV. A shell may have gaps between its marks, so its centre is a mean and needn't be a level. Weight in a distant band can pull a mark far out, and the centre too.", "The shares of the highest filled and the lowest empty state are means over any states that are degenerate with them. Those within 0.3 eV can differ, since a flatter band nearby can outweigh that state.", "The rest of the states lies in shells that aren't named, such as most elements' outer s, or in no orbital, as between the atoms. Most metals' empty p shells aren't projected on, so their neighbours' counts and shares take in part of that weight.", "The empty d shell of Ba is projected on for the shares, and not for the counts.", "The d shell of Ba is wide enough to take in part of the neighbours' states, so its weight in the filled states can be too high.", "These states are calculated without spin–orbit coupling, which would split Ba 5p.", "The remaining notes are on the crystal's structure and ground state.", "The gap in r²SCAN+rVV10 is typically 20 to 30% too narrow, by our tests."], "values": {"filled_shells": {"Ba 5p": {"electrons_per_atom": 6.0, "centre_eV": -12.78, "lower_mark_eV": -13.5, "upper_mark_eV": -12.0}, "As 4s": {"electrons_per_atom": 1.8, "centre_eV": -10.69, "lower_mark_eV": -14.9, "upper_mark_eV": -3.5}, "As 4p": {"electrons_per_atom": 3.0, "centre_eV": null, "lower_mark_eV": null, "upper_mark_eV": -0.8}, "S 3p": {"electrons_per_atom": 4.9, "centre_eV": -2.56, "lower_mark_eV": -5.4, "upper_mark_eV": -1.2}}, "shares_within_0.3_eV_of_the_valence_band_top_percent": {"S 3p": 48, "As 4p": 37, "Ba 5d": 6, "As 4s": 5, "the rest": 4}, "shares_within_0.3_eV_of_the_conduction_band_bottom_percent": {"As 4p": 43, "Ba 5d": 24, "S 3p": 13, "As 4s": 9, "the rest": 12}, "shares_of_the_highest_filled_state_percent": {"S 3p": 47, "As 4p": 38, "As 4s": 6, "Ba 5d": 5, "the rest": 4}, "shares_of_the_lowest_empty_state_percent": {"As 4p": 42, "Ba 5d": 25, "S 3p": 12, "As 4s": 10, "the rest": 11}}, "structure": {"cell": {"a": 5.675, "b": 8.088, "c": 9.677, "beta": 95.41}, "sites": [["Ba", "4e", 0.1176, 0.0357, 0.2684], ["As", "4e", 0.4768, 0.1534, 0.9713], ["S", "4e", 0.135, 0.724, 0.5059], ["S", "4e", 0.3893, 0.1255, 0.742]], "relaxed_in": "r²SCAN+rVV10", "starting_structure": "a calculated one from the Alexandria database"}, "ground_state": {"method": "r²SCAN+rVV10", "program": "our DFT code", "energy_above_hull_meV_per_atom": 27, "magnetic_order": "none"}, "notes_on_the_results": {"notes": ["Part of As 4p lies far down, among the s bands, which pull its lower mark down to −11.6 eV, and can pull its centre too, which comes out at −4.32 eV, so neither is given as a value.", "The highest energy at which Ba 5p holds most of the states is −11.71 eV, and the next band begins 1.25 eV above that."]}, "run_times": {"this_property": ["Our DFT code, r²SCAN+rVV10 single point with density of states, 2 runs (16 atoms, 45 k-points, 420-point k-mesh for the density of states): 36 to 42 s each on 16 vCPUs (AMD EPYC).", "Of these, the runs added for the analysis of the shells (methods run: r²SCAN+rVV10) used 9.6 vCPU-minutes.", "Of these, the runs added for the analysis of the band edges (methods run: r²SCAN+rVV10) used 11 vCPU-minutes.", "A calculation may also rest on runs that weren't added for it."]}}